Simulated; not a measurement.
{"formula": "CrRhAs2", "space_group": "Pmn2_1", "property": "plasma frequency and Fermi velocity", "method": {"name": "r²SCAN", "program": "The DFT code and BoltzTraP2 26.3.1", "known_error": "In our tests on 28 metals, its plasma frequencies missed the measured ones by 13% in the median and were mostly too high, most of all in the magnets Fe and FeSn, at 1.7 and 2.6 times the measured."}, "notes": ["BoltzTraP2 interpolated the bands from 684 irreducible k-points. The sums over the Fermi surface are at 300 K, without spin–orbit coupling. The plasma frequency is Drude's, unscreened. All electrons are taken to have one mean free path λ, which isn't calculated. Correlations that make electrons heavier are left out.", "These are the figures of the magnetic order that is given, and can change much with that order.", "The remaining notes are on the crystal's structure and ground state.", "r²SCAN puts the magnetic metals Cr, Fe and Co too low in energy beside many of their compounds, so one that has been made can seem unstable, most of all where that element is among its competing phases.", "r²SCAN can give a metal moments that are too large, or that the real one lacks, and can choose the wrong order."], "structure": {"cell": {"a": 3.664, "b": 5.596, "c": 6.152}, "sites": [["Cr", "2a", 0, 0.2417, 0], ["Rh", "2a", 0, 0.7462, 0.0967], ["As", "2a", 0, 0.0605, 0.3795], ["As", "2a", 0, 0.5458, 0.7143]], "relaxed_in": "r²SCAN", "starting_structure": "a calculated one from the Open Quantum Materials Database"}, "values": {"plasma_frequency_eV": 2.83, "rms_fermi_velocity_1e5_m_per_s": 3.67, "resistivity_times_mean_free_path_1e-16_ohm_m2": 25.0, "lowest_plasma_frequency_eV": 2.71, "highest_plasma_frequency_eV": 2.96, "resistivity_times_mean_free_path_along_best_axis_1e-16_ohm_m2": 22.7, "resistivity_times_mean_free_path_along_worst_axis_1e-16_ohm_m2": 27.5, "spin_polarisation_of_current_percent": -12}, "ground_state": {"method": "r²SCAN", "program": "dft", "energy_above_hull_meV_per_atom": 28, "magnetic_order": "ferromagnetic"}, "notes_on_the_results": {"notes": ["The plasma frequency is 2.96 eV along a, 2.82 along c and 2.71 along b, with a root mean square of 2.83.", "The resistivity times λ is 22.7 × 10⁻¹⁶ Ω m² along a, 25.3 along c and 27.5 along b, with a harmonic mean of 25.0.", "The mean plasma frequency is 1.88 eV for the majority spin and 2.12 eV for the minority spin, which add in squares. In these sums the two spins have 0.20 and 0.16 states per eV and atom, with root-mean-square velocities of 3.25 and 4.16 × 10⁵ m/s. With one relaxation time, the current's spin polarisation is 12%, in favour of the minority spin."]}, "run_times": {"this_property": ["r²SCAN single point with band energies, 5 runs (8 atoms, 672 k-points, spin-polarised): from 24 s (bands at 105 k-points) to 49 s (bands at 320 k-points) on 16 vCPUs (AMD EPYC), summing to 3.1 min.", "BoltzTraP2, band interpolation and Boltzmann transport, 3 runs (8 atoms, 9 bands): from 4 s (105 irreducible k-points) to 6 s (684 irreducible k-points) on 4 vCPUs (AMD EPYC), summing to 14 s.", "Together these used 51 vCPU-minutes."]}}